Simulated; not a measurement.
{"formula": "BaMg5Bi4", "space_group": "P-3m1", "property": "point defect", "of": {"defect": "Mg vacancy", "site": ["Mg", "1b", 0, 0, 0.5]}, "method": {"name": "r²SCAN+rVV10 supercell at one k-point, searched from several starting structures in PBEsol, corrected for its size, and set against HSE06's band edges", "program": "VASP 6.6.1, with our DFT code for the band edges and the permittivity, and pydefect 0.10.1 for the correction"}, "notes": ["Charges from +2 to −2 were calculated, in a supercell of 60 atoms whose images lie 9.5 Å apart. There, at one mean-value k-point, away from Γ, VASP relaxed 26 defect structures with PBEsol, and then, with r²SCAN+rVV10, the best at each charge that the defect held. A relaxation stops, often at its first step in the second functional, once it is predicted to gain under 4 meV more in the first or 8 meV in the second, and that gain is counted. One that runs out of steps may have up to 50 meV left. The size correction (after Kumagai and Oba) uses a static permittivity of 23 to 24 by axis. Of three sites it is on the one that is lowest at a charge of −2, by 0.13 and 0.65 eV in PBEsol. Its other charges were started only there, and on another site its levels may differ.", "At a charge of 0 or above, the vacancy's holes can bond the anions around it in many ways. So further starting structures brought those anions together, or moved one towards the empty site. The most promising new structures, if any, were also relaxed in r²SCAN+rVV10, and count where it finds them clearly lower. A still lower one isn't ruled out.", "The remaining notes are on the crystal's structure and ground state.", "Without spin–orbit coupling, the gap in r²SCAN+rVV10 of a compound of Pb, Bi or Po can be far wider than the real one, as it is in PbTe and Bi₂Te₃.", "With spin–orbit coupling a gap in r²SCAN+rVV10 is usually too narrow, so it needn't be nearer the real one than the gap without."], "caution": "Some of these results are doubtful; see the notes after them.", "structure": {"cell": {"a": 4.756, "c": 15.643}, "sites": [["Ba", "1a", 0, 0, 0], ["Mg", "1b", 0, 0, 0.5], ["Mg", "2d", "1/3", "2/3", 0.2048], ["Mg", "2d", "1/3", "2/3", 0.67], ["Bi", "2d", "1/3", "2/3", 0.3962], ["Bi", "2d", "1/3", "2/3", 0.8581]], "relaxed_in": "r²SCAN+rVV10", "starting_structure": "a calculated one, made by putting other elements into a structure from the Materials Project or the Crystallography Open Database and relaxing it with the learned potential PET-OMat"}, "values": {"host_band_gap_eV": 0.59, "stable_charges": [0, -1, -2], "transition_levels": [{"charges": "0/-1", "above_valence_band_eV": 0.01, "below_conduction_band_eV": 0.58, "kind": "shallow acceptor"}, {"charges": "-1/-2", "above_valence_band_eV": 0.03, "below_conduction_band_eV": 0.56, "kind": "shallow acceptor"}], "formation_energy_with_fermi_level_at_valence_band_top_eV": {"0": 1.23, "-1": 1.23, "-2": 1.26}, "formation_energy_with_fermi_level_in_mid_gap_eV": 0.67, "growth_for_these_energies": {"favours_the_defect": "most", "chemical_potentials_from_elements_at_0_K_eV": {"Mg": -0.52}, "in_equilibrium_with": ["the phases into which the crystal would decompose, in its place", "elemental Bi", "solid Mg₃Bi₂ from the Materials Project"]}, "opposite_growth": {"chemical_potentials_from_elements_at_0_K_eV": {"Mg": 0.0}, "in_equilibrium_with": ["the phases into which the crystal would decompose, in its place", "elemental Mg"], "adds_to_formation_energy_eV": 0.52}}, "ground_state": {"method": "r²SCAN+rVV10", "program": "our DFT code", "energy_above_hull_meV_per_atom": 7, "magnetic_order": "none"}, "notes_on_the_results": {"notes": ["Aligned by the mean electrostatic potential, HSE06's valence-band top lies 0.15 eV below r²SCAN+rVV10's, and its conduction-band bottom 0.02 eV below r²SCAN+rVV10's, whose gap is 0.46 eV with the supercell's settings. Spin–orbit coupling is left out, and may narrow that gap by up to about 1 eV. Unless it is said below, a deep level stays put while those edges move, so its depth changes by that edge's shift.", "The level (0/−1) is shallow: no deeper state of its hole was found by a search that began in PBEsol, and a hydrogen-like model with a calculated band mass of 0.3 free-electron masses binds it by under 0.01 eV. The level (−1/−2) is shallow: no deeper state of its hole was found by a search that began in PBEsol, and a hydrogen-like model with a calculated band mass of 0.3 free-electron masses binds it by roughly 0.029 eV.", "At a charge of −2, its 6 nearest Bi (at first 3.19 Å away) move by under 0.05 Å on average, and its 6 nearest Mg (at first 3.82 Å away) move about 0.1 Å inwards.", "These energies put the crystal 7 meV per atom above its competing phases of other formulas, which is within the functional's error, so it is taken as level with them, which narrows the chemical potentials' range or fixes them.", "With the Fermi level at the valence-band top, the formation energy is 2.18 eV at a charge of +2 and 2.52 eV at +1. By these runs those charges are never stable, and in a larger cell the defect may not keep them."], "on_the_method": {"known_error": "This sort of defect wasn't checked systematically, but donors' levels deeper than 0.1 eV were 0.4 eV from measured ones on average, and anion vacancies' 0.6 eV; formation energies were 0.5 eV off for Schottky and Frenkel pairs, nearly all in halides, and a like calculation of neutral oxygen vacancies was 0.8 eV off."}}, "run_times": {"this_property": ["Our DFT code, r²SCAN single point, 2 runs (10 atoms): 6 s (36 k-points) and 8 s (144 k-points) on 4 vCPUs (AMD EPYC).", "Our DFT code, r²SCAN single point with band energies (10 atoms, 98 k-points, bands at 76 k-points): 11 s on 16 vCPUs (AMD EPYC).", "Our DFT code, r²SCAN single point with band energies, 3 runs (10 atoms, 98 k-points): from 8 s (bands at 5 k-points) to 12 s (bands at 26 k-points) on 4 vCPUs (AMD EPYC), summing to 31 s.", "Our DFT code, HSE06 single point with band energies (10 atoms, 72 k-points, bands at 1 k-point): 69 s on 16 vCPUs (AMD EPYC).", "Our DFT code, r²SCAN single point with band energies (10 atoms, 72 k-points, bands at 4 k-points): 5 s on 4 vCPUs (AMD EPYC).", "Our DFT code, r²SCAN DFPT Γ-point phonons, permittivity and Born charges with their ground state (10 atoms, 144 k-points, 1,125-point k-mesh for the density and further k-points of its own for the field's response): 2.6 min on 16 vCPUs (AMD EPYC).", "pydefect, finite-size charge corrections, 24 runs: 2 to 3 s each on 4 vCPUs (Intel Xeon), summing to 50 s.", "Its runs, timed or not, include those on the perfect crystal, and any on an element, but not those behind its hull of competing phases."]}}